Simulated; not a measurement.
{"formula": "Rb2Tl4O7", "space_group": "P-31m", "property": "Bader charges", "method": {"name": "r²SCAN, with Bader's analysis of the density", "program": "our DFT code", "known_error": "In our tests on over 100 crystals, our DFT code's and VASP's mean charges of an element differed by 0.01 e in the median, and by about 0.3 e at most, in perchlorates, where our DFT code's match a calculation with all the electrons."}, "notes": ["Sites are numbered by element in the order of the structure's list, and are given only where an element's atoms differ by 0.05 e or more.", "A Bader charge is not an oxidation state: in a salt it's usually smaller, and in an alloy it also counts how the atoms share the space.", "Our own script averages the atoms' charges, and gives any maximum of the density on a bond between two like atoms of a non-metal or metalloid to those atoms.", "The values leave out spin–orbit coupling."], "caution": "The crystal's structure or ground state is in some doubt; see the notes after the results.", "structure": {"cell": {"a": 5.871, "c": 7.504}, "sites": [["Rb", "2c", "1/3", "2/3", 0], ["Tl", "2d", "1/3", "2/3", 0.5], ["Tl", "2e", 0, 0, 0.2813], ["O", "1a", 0, 0, 0], ["O", "6k", 0.3638, 0, 0.3267]], "relaxed_in": "r²SCAN", "starting_structure": "a calculated one, made by putting other elements into a structure from the Materials Project or the Crystallography Open Database and relaxing it with the learned potential PET-OMat"}, "values": {"mean_charges_e": {"Rb": 0.86, "Tl": 1.52, "O": -1.11}, "charges_of_unlike_sites_e": {"Tl1": 1.59, "Tl2": 1.44, "O1": -1.24, "O2": -1.09}, "mean_basin_volumes_Å3": {"Rb": 24.7, "Tl": 17.3, "O": 15.1}}, "ground_state": {"method": "r²SCAN", "program": "our DFT code", "energy_above_hull_meV_per_atom": 20, "magnetic_order": "none"}, "notes_on_the_results": {"notes": ["The remaining notes are on the crystal's structure and ground state.", "In r²SCAN, a gap as narrow as this crystal's is often half the real one, or less."]}, "run_times": {"this_property": ["Our DFT code, r²SCAN single point with Bader charges (13 atoms, 245 k-points): 15 s on 4 vCPUs (Intel Xeon)."]}}